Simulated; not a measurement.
{"formula": "FeGe", "space_group": "P2_13", "property": "optical response and colour of a metal", "method": {"name": "r²SCAN", "program": "dft", "known_error": "In our tests on 21 metals, its reflectance near 633 nm missed the measured one by 4 percentage points in the median, but by 19 to 28 in copper, TiN and AuAl₂, and in an earlier test by 38 in VN."}, "notes": ["The spectrum is that of independent particles, without local fields or spin–orbit coupling. The free electrons' damping isn't calculated, but taken as 0.1 eV. The transitions between bands are smeared by 0.1 eV, and their lifetimes, which would smooth peaks and dips, are left out.", "A reflectance is a flat surface's at normal incidence, and the colour is that of its mirror reflection in daylight. They and ε are means over polarisations. The film is free-standing and has that mean ε, and the sunlight is AM1.5G. The sphere is far smaller than the wavelength, and a value for a range is a mean over photon energy. The dip is the lowest clear local minimum from 390 to 750 nm, and its place is only rough.", "These are the figures of the magnetic order that is given, and can change much with that order. The plasma energy and colour can be far off if the moments are false. Its magnetic order, with its orbitals, has less symmetry than the structure, and so adds to any difference between polarisations. Domains, or warmth, would average that part out.", "The lowest plasmon is taken as the first energy at which ε₁ rises through zero with an ε₂ under 2, or under 5 if that zero is sharp. The strongest peak of energy loss can lie far higher. Over 8 eV ε₁ often grazes zero, so the plasmon can be many eV wide, and another zero could have counted. Its energy hasn't been tested against measurement.", "The remaining notes are on the crystal's structure and ground state.", "A real form can lie above another if it is made at high pressure or temperature. DFT can also misrank two forms, as r²SCAN puts rutile above anatase, and hcp Co above bcc.", "r²SCAN puts the magnetic metals Cr, Fe and Co too low in energy beside many of their compounds, so one that has been made can seem unstable, most of all where that element is among its competing phases.", "r²SCAN can give a metal moments that are too large, or that the real one lacks, and can choose the wrong order."], "caution": "The crystal's structure or ground state is in some doubt; see the notes after the results.", "structure": {"cell": {"a": 4.723}, "sites": [["Fe", "4a", 0.1146, 0.1146, 0.1146], ["Ge", "4a", 0.4074, 0.4074, 0.4074]], "relaxed_in": "r²SCAN", "starting_structure": "a measured one from the Crystallography Open Database"}, "values": {"unscreened_plasma_energy_of_free_electrons_eV": 1.53, "lowest_plasmon_eV": 19.66, "interband_onset_eV": null, "reflectance_percent": {"450 nm": 49, "550 nm": 49, "633 nm": 51, "650 nm": 51}, "permittivity_at_633_nm": {"ε1": 11, "ε2": 22}, "dip_in_reflectance": {"wavelength_nm": 400, "reflectance_percent": 46}, "interband_ε2": {"0.5 eV": 56, "0.75 eV": 36, "1 eV": 24, "1.25 eV": 25, "1.5 eV": 24, "2 eV": 22, "3 eV": 17, "5 eV": 15}, "colour_CIELAB": {"L*": 76, "a*": 1, "b*": 1, "C*": 1}, "sunlight_absorbed_by_an_opaque_piece_percent": 48, "daylight_through_a_10_nm_film_percent": 21, "width_of_hyperbolic_range_eV": null, "absorption_of_a_small_sphere_in_water_um2_per_um3": {"400 to 700 nm": 10, "700 to 1350 nm": 4.0}, "mean_interband_ε2_from_800_to_2500_nm": 30}, "ground_state": {"method": "r²SCAN", "program": "dft", "energy_above_hull_meV_per_atom": 164, "magnetic_order": "antiferromagnetic"}, "notes_on_the_results": {"notes": ["The free electrons' plasma energy is 1.53 eV (1.6 along a, 1.6 along b and 1.4 along c). With the transitions between bands, the lowest plasmon lies at 19.66 eV, where the mean ε₁ rises through zero and ε₂, with the free electrons' part, is 0.43.", "The mean ε₂ of the transitions between bands is already over 1 at 0.3 eV, the lowest energy that is looked at, so no onset is given. A clear window, in which it stays under 1 just above the plasmon, is looked for only where the plasmon lies under 5 eV.", "At 633 nm, depending on the polarisation, the reflectance runs from 50 to 52%, a contrast of 2 points.", "The absorption of a small sphere of it in water has no strong, clear peak between 0.5 and 5 eV, but rises to 35 μm² per μm³ by 5 eV. The sphere's plasmon needs ε₁ near −3.5 and a small ε₂.", "From 4.27 eV to 4.49 eV, ε₁ is negative for one polarisation and positive for another, and that is the widest of several such stretches. But to count as hyperbolic it has to be larger in size than ε₂ in both, and no such range is 0.05 eV wide. Within that stretch it comes nearest at 4.36 eV, where ε is −0.81 + 17i along a and 1.1 + 16i along c.", "The order of its spins splits polarisations that the structure makes alike, so its contrast between polarisations and any hyperbolic range may owe something to that order, and aren't given as values.", "The remaining notes are on the crystal's structure and ground state.", "Another structure of this formula, one from the Materials Project in space group P6/mmm, lies 105 meV per atom below the crystal.", "In its magnetic order, a distortion strains the crystal by up to 1.7% and shifts atoms by up to 0.09 Å, which is averaged out in the structure that is given."]}, "run_times": {"this_property": ["r²SCAN single point with independent-particle optics (8 atoms, 864 k-points, 54 empty bands, spin-polarised): 26 min on 16 vCPUs (AMD EPYC)."]}}